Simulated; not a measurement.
{"formula": "Mg2ZnWN4", "space_group": "I-42m", "property": "Pockels effect", "method": {"name": "r²SCAN perturbation theory for χ⁽²⁾, the Raman tensors, the Born charges and the vibrations at Γ, in a clamped cell at 0 K and at low optical frequency", "program": "The DFT code, with our own scripts for combining those by Veithen, Gonze and Ghosez's formula", "known_error": "In our tests on ten bulk crystals with gaps over 1.5 eV in r²SCAN, a main entry was typically 16% from the measured one and 0.6 to 1.3 times it, but three or four times off against films of AlN and GaN, and other entries were rougher."}, "notes": ["r is in Voigt's notation, with x, y and z along a, b and c. Symmetry gives the entries that aren't listed, and all change sign in the inverted crystal.", "Each largest value is over all polarisations of the light and directions of the field. The field's sense, which isn't given, is the one that makes r positive, and its parts' signs follow that.", "A field E changes the refractive index n by −n³rE/2.", "The values leave out spin–orbit coupling.", "The remaining notes are on the crystal's structure and ground state.", "The gap in r²SCAN is typically 20 to 30% too narrow, by our tests."], "values": {"largest_r_pm_per_V": 1.56, "largest_n3r_pm_per_V": 18.0, "largest_n3r_over_the_permittivity_along_the_field_pm_per_V": 1.75, "of_the_largest_r": {"light_polarised": "at θ = 49° from z and φ = 45° from x", "field": "at θ = 69° from z and φ = 45° from x", "electrons_part_pm_per_V": 1.33, "ions_part_pm_per_V": 0.23, "clamped_permittivity_along_the_field": 10.8, "vibrations_that_give_most": [{"frequency_cm-1": 175, "part_pm_per_V": 0.38, "kinetic_energy": "76% on Zn"}, {"frequency_cm-1": 509, "part_pm_per_V": -0.14, "kinetic_energy": "75% on N and 24% on Mg"}]}, "of_the_largest_n3r_over_the_permittivity": {"light_polarised": "at θ = 59° from z and φ = 45° from x", "field": "at θ = 45° from z and φ = 45° from x", "refractive_index": 2.288, "r_pm_per_V": 1.43, "electrons_part_pm_per_V": 1.29, "ions_part_pm_per_V": 0.14, "clamped_permittivity_along_the_field": 9.79, "vibrations_that_give_most": [{"frequency_cm-1": 175, "part_pm_per_V": 0.25, "kinetic_energy": "76% on Zn"}, {"frequency_cm-1": 349, "part_pm_per_V": 0.14, "kinetic_energy": "60% on Mg, 19% on N and 17% on W"}]}, "r_pm_per_V": {"r41": 1.47, "r63": 0.99}, "electrons_parts_pm_per_V": {"r41": 1.21, "r63": 1.02}, "ions_parts_pm_per_V": {"r41": 0.25, "r63": -0.03}, "refractive_indices_for_light_polarised": {"across c": 2.346, "along c": 2.15}}, "structure": {"cell": {"a": 4.647, "c": 9.357}, "sites": [["Mg", "4d", 0, 0.5, 0.25], ["Zn", "2a", 0, 0, 0], ["W", "2b", 0, 0, 0.5], ["N", "8i", 0.2319, 0.2319, 0.3842]], "relaxed_in": "r²SCAN", "starting_structure": "a calculated one from the Alexandria database"}, "ground_state": {"method": "r²SCAN", "program": "dft", "energy_above_hull_meV_per_atom": 32, "magnetic_order": "none"}, "notes_on_the_results": {"notes": ["The electrons' response keeps r²SCAN's own gap, which is about 2.4 eV on its k-mesh, though a mesh can miss the band edges. The cell is clamped, as above its acoustic resonances, so the part that a piezoelectric strain adds is left out.", "The product n³r is largest for about the same light and field as r."]}, "run_times": {"this_property": ["r²SCAN DFPT Raman tensors and χ⁽²⁾ with their ground state (8 atoms, 5×5×5 k-mesh, further k-points of its own for the field's response): 15 s on 16 vCPUs (AMD EPYC).", "r²SCAN DFPT Γ-point phonons, permittivity and Born charges with their ground state (8 atoms, 128 k-points, further k-points of its own for the field's response): 10 s on 16 vCPUs (AMD EPYC).", "Together these used 6.7 vCPU-minutes."]}}